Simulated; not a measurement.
{"fragment": "Zn(C2H5)2", "formula": "ZnC4H10", "covered_by": "Zn*, 16 in the cell, or 15.5 a nm²", "face": "Ir(111)", "about": "Part of a network of reactions for the thermal atomic layer deposition of Ir on itself. The slab was cut from the crystal at rev-vdW-DF2's lattice (a = 3.859 Å), and is 11.1 Å thick, with its lowest 67% of atoms held. In rev-vdW-DF2's tests of this slab with Cl, CO and an adatom, a finer k-mesh than the energies' moved an energy of adsorption by up to 0.02 eV (1.0%), a wider cell (where the site was the same) by 0.05 eV (2.3%), and more held layers by 0.06 eV (2.9%), where the percentages are of those energies' mean size.", "method": "Plane-wave PAW DFT in our DFT code. rev-vdW-DF2 made the structures and vibrations, from starts that learned potentials proposed, and r²SCAN+rVV10, optB88-vdW and RPBE are single points on those structures. optB88-vdW is close kin to rev-vdW-DF2, so their agreement shows little. RPBE has no dispersion, so it binds large fragments too weakly, to the slab and to each other. A star marks what is adsorbed. Energies are electronic, with no zero-point energy unless they say so. PET-MAD ran with D3 dispersion. The slab is Ir96, with its lowest 64 atoms held, in a cell of 1.03 nm² by 30 Å, with a dipole correction. Its k-mesh is 2×2 shifted for structures and 3×3 shifted for energies, which are extrapolated from a Gaussian smearing of 0.2 eV. Each energy had a search for lower electronic states. rev-vdW-DF2's also tested for a magnet, and the other methods have spin only where it found one. In a bond or a structure the slab's atoms are marked (s) and the layer's (l), and z is from the slab's highest atom under the layer alone. Atoms count as bonded within 1.22 times the sum of their covalent radii plus 0.1 Å, and hollows of different stacking aren't told apart. Wavenumbers are with the slab held still, so by the reduced mass the stretch of a bond to one of its atoms is too low, by up to about half where that atom is much the lighter. The layer is held still too, so the stretch of a heavy atom's bond to one of its light atoms can be several times too low. The layer serves as the surface. Its atoms stay near their places in the lowest arrangement found in which all touch the slab, and none of the slab's moves by over about 1.8 Å. Each energy is taken against that layer alone. Whatever the equation names is added to the whole layer. Whether such a layer would form, or last at a process's temperature, isn't tested here.", "the_layer_alone_in_rev-vdW-DF2": {"copies_by_their_bonds": {"Zn to 3 Ir": 16}, "contacts_of_bonding_length_between_copies": {"Zn–Zn": 48}}, "known_errors": ["Against 9 binding energies of H, O and small molecules on Ru, Rh and Ir, derived from measurements, the mean absolute error was 0.33 eV (29% of the mean size) in rev-vdW-DF2, 0.49 (43%) in r²SCAN+rVV10, 0.33 (29%) in optB88-vdW and 0.29 (25%) in RPBE. In rev-vdW-DF2, all of them were too strong. RPBE's error is mostly that of NH₃ and two alkanes, which it binds too weakly or not at all. In rev-vdW-DF2, 7 differences between them of over 0.2 eV (0.61 on average) were 25% off, and 100% had the right sign. So rev-vdW-DF2 missed our pass mark (0.2 eV and 25%, with differences under 50% off and 85% right in sign). Trends between faces are barely tested. No measured case had a halogen, a precursor or a large ligand, or was on Mo or a compound.", "In all 26 whole reactions that were checked against tabulated enthalpies (of metal halides, carbonyls and RuO₄), all four methods put the way from the gaseous precursor to the film too far uphill, by a mean 1.6 to 1.9 eV a molecule (47% to 57% of the mean size). Their spread doesn't show this error, and how it's shared among the steps is unknown.", "That check is of clean faces. Among spectators only two values were checked, water's binding among O on Ru and CO's barrier to burning among O on Rh (with 0.44 of a layer, against the measured 0.5), and the mean absolute error was 0.18 eV (20% of the mean size) in rev-vdW-DF2, 0.33 (37%) in r²SCAN+rVV10, 0.18 (21%) in optB88-vdW and 0.27 (30%) in RPBE. These are too few for a pass.", "A lower arrangement may exist. A fragment that is no step's reactant has seldom had such a start.", "Of 161 random states and tops on covered faces, a search twice as long from another seed found one lower by over 0.1 eV for 29 (18%), by 1.12 eV at most, and only a higher one for 25. It found one for 1 of the 2 that had none.", "In 14 random cases with no spin in the narrower cells, VASP's r²SCAN+rVV10 gave the saddles' heights over their two ends within 0.008 eV of this program's on average (1.0% of their mean size), and 0.04 eV at worst."], "search": "The learned potential PET-MAD relaxed 112 starts, and then 96 changes to the lowest. The starts brought the free molecule down onto the layer, and as that could bond its centre to the surface, 72 more were docked. Another learned potential relaxed the lowest again, with more starts. DFT relaxed 5 of the proposed structures.", "reaction": "Zn(C2H5)2(g) → Zn(C2H5)2*", "its_energy_eV": {"covered": {"rev-vdW-DF2": -0.46, "r²SCAN+rVV10": -0.72, "optB88-vdW": -0.57, "RPBE": 0.49, "range": "1.21 eV, 216% of their mean size (0.26 eV without RPBE)", "signs": "differ, but only by RPBE's"}, "clean": {"rev-vdW-DF2": -1.87, "r²SCAN+rVV10": -2.52, "optB88-vdW": -1.81, "RPBE": -0.04}}, "rise_from_the_clean_face_eV": {"rev-vdW-DF2": 1.41, "r²SCAN+rVV10": 1.8, "optB88-vdW": 1.24, "RPBE": 0.53, "range": "1.27 eV, 102% of their mean size (0.56 eV without RPBE)", "signs": "agree"}, "in_rev-vdW-DF2": {"bonded": "Zn to 2 Zn", "bonded_on_the_clean_face": "Zn to 3 Ir; C to 1 Ir (×2)", "bonds_to_the_slab_Å": {"Zn1–Zn(l)": [2.67, 2.67]}, "own_bonds_Å": {"Zn1–C2": 2.02, "C2–C5": 1.53, "Zn1–C9": 2.02, "C9–C12": 1.53}, "bader_charge_e": -0.13, "bader_charges_e": {"Zn1": 0.54, "C2": -0.27, "C5": 0.03, "C9": -0.27, "C12": 0.03}, "work_function_eV": {"the_layer_alone": 4.69, "with_it": 4.55}, "wavenumbers_cm-1": "33 42 48 57 66 70 78 89 119 189 200 224 245 432 477 572 632 863 881 924 925 981 986 1108 1115 1194 1196 1356 1356 1393 1398 1429 1430 1439 1440 2895 2899 2906 2907 2939 2941 2963 2966 2982 2984", "structure_Å": "Zn1 0.00 0.00 4.49; C2 -0.83 1.61 5.36; H3 -1.61 2.12 4.78; H4 -1.34 1.13 6.22; C5 0.24 2.60 5.83; H6 -0.19 3.40 6.45; H7 1.02 2.11 6.44; H8 0.75 3.09 4.98; C9 0.86 -1.60 5.35; H10 1.37 -1.12 6.21; H11 1.65 -2.10 4.76; C12 -0.18 -2.61 5.83; H13 -0.68 -3.11 4.98; H14 0.26 -3.40 6.45; H15 -0.98 -2.13 6.43; Zn(l) 0.72 -1.17 2.20; Zn(l) -0.65 1.22 2.20"}, "doubts": ["Some of these results are doubtful; see the notes after them."], "notes_on_the_results": {"doubts": ["In rev-vdW-DF2 1 of 4 starts of Zn(C2H5)2* on the clean face didn't stay as they were. The lowest of those became Zn(C2H5)* + C2H5*, 0.65 eV below the given state, which may be short-lived.", "On PET-MAD 100 of 112 starts of Zn(C2H5)2* on the clean face broke up, so it may split as it lands. Its state is only the lowest that stayed whole."]}, "run_times": ["a search for a fragment's layers with the learned potential PET-MAD (118 atoms): 1,803 s on 16 vCPUs (AMD EPYC).", "anneals by molecular dynamics, and relaxations with a learned potential, and not DFT (112 atoms): 116 s on one shared H100.", "relaxations with a learned potential, and not DFT, 2 runs (112 to 127 atoms): 1 to 20 s each on one shared H100.", "rev-vdW-DF2 relaxation of a slab in our DFT code, 7 runs (112 to 127 atoms): 71 to 700 s each on 16 vCPUs (AMD EPYC, Intel Xeon).", "rev-vdW-DF2 single point on a slab in our DFT code, with a search for lower electronic states, 5 runs (112 to 127 atoms): 49 to 3,198 s each on 16 vCPUs (AMD EPYC, Intel Xeon).", "a search for a fragment's poses with the learned potential PET-MAD (127 atoms): 1,986 s on 16 vCPUs (Intel Xeon).", "r²SCAN+rVV10 single point on a slab in our DFT code, with a search for lower electronic states, 2 runs (112 to 127 atoms): 345 to 549 s each on 16 vCPUs (AMD EPYC, Intel Xeon).", "optB88-vdW single point on a slab in our DFT code, with a search for lower electronic states, 2 runs (112 to 127 atoms): 109 to 199 s each on 16 vCPUs (AMD EPYC, Intel Xeon).", "RPBE single point on a slab in our DFT code, with a search for lower electronic states, 2 runs (112 to 127 atoms): 77 to 113 s each on 16 vCPUs (AMD EPYC).", "rev-vdW-DF2 force constants of an adsorbate by finite differences in our DFT code, 3 runs (127 atoms): 1,082 to 1,808 s each on 16 vCPUs (AMD EPYC, Intel Xeon)."]}